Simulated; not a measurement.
{"formula": "MgCdTe2", "space_group": "Cm", "property": "point defect", "of": {"defect": "Mg on Cd's site", "site": ["Cd", "2a", 0.5011, 0, 0.5003]}, "method": {"name": "HSE06 supercell at one k-point, with the atoms held where r²SCAN+rVV10 left them after a search in PBEsol, and corrected for its size", "program": "VASP 6.6.1, with our DFT code for the band gap and the permittivities, and pydefect 0.10.1 for the correction", "known_error": "This sort of defect wasn't checked systematically, but donors' levels deeper than 0.1 eV were 0.3 eV from measured ones on average, and anion vacancies' 0.5 eV."}, "notes": ["Charges from +2 to −2 were calculated, in a supercell of 48 atoms whose images lie 12.1 Å apart. There, at one mean-value k-point, away from Γ, VASP relaxed 17 defect structures with PBEsol, and then, with r²SCAN+rVV10, the best at each charge that the defect held. A relaxation stops, often at its first step in the second functional, once it is predicted to gain under 4 meV more in the first or 8 meV in the second, and that gain is counted. One that runs out of steps may have up to 50 meV left. The size correction (after Kumagai and Oba) uses a static permittivity of 8.6 to 8.7 by axis. Of two sites it is on the one that is lowest at a charge of 0, by 0.00 eV in PBEsol. Its other charges were started only there, and on another site its levels may differ.", "An electron that might trap itself beside it wasn't sought. Only the nearest neighbours are listed, so longer bonds may be left out.", "The remaining notes are on the crystal's structure and ground state.", "The gap in r²SCAN+rVV10 is typically 20 to 30% too narrow, by our tests.", "With spin–orbit coupling a gap in r²SCAN+rVV10 is usually too narrow, so it needn't be nearer the real one than the gap without."], "structure": {"cell": {"a": 15.197, "b": 4.586, "c": 7.92, "beta": 100.07}, "sites": [["Mg", "2a", 0, 0, 0], ["Mg", "2a", 0.2507, 0, 0.7508], ["Cd", "2a", 0.5011, 0, 0.5003], ["Cd", "2a", 0.7504, 0, 0.2471], ["Te", "2a", 0.065, 0, 0.6922], ["Te", "2a", 0.3123, 0, 0.4398], ["Te", "2a", 0.5613, 0, 0.1826], ["Te", "2a", 0.814, 0, 0.9322]], "relaxed_in": "r²SCAN+rVV10", "starting_structure": "a calculated one from the Alexandria database"}, "values": {"host_band_gap_eV": 2.39, "stable_charges": [0], "transition_levels": []}, "ground_state": {"method": "r²SCAN+rVV10", "program": "our DFT code", "energy_above_hull_meV_per_atom": 2, "magnetic_order": "none"}, "notes_on_the_results": {"notes": ["VASP then ran HSE06 on one of the defect's structures and on the perfect cell, with the atoms held. Those are the states that were stable in r²SCAN or might become so, and the hybrid hasn't tested any other charge. The valence-band top is the perfect cell's highest level, moved by r²SCAN's step from its k-point to the true top, and the gap of 2.4 eV is HSE06's by our DFT code. These values leave out spin–orbit coupling, which narrows the ground state's gap by 0.25 eV.", "The defect is neutral at every Fermi level, with no level found in the gap. No positive state was found to be stable in the gap. No negative state was found to be stable in the gap.", "Counting from the valence-band top, the study from r²SCAN+rVV10's energies, in the same gap, has no level in the gap.", "At a charge of 0, it has 4 Te at 2.80 Å, where Cd had 4 Te at 2.83 Å."]}, "run_times": {"this_property": ["Our DFT code, r²SCAN single point, 2 runs (8 atoms): 9 s (36 k-points) and 25 s (128 k-points) on 4 vCPUs.", "Our DFT code, r²SCAN single point with band energies (8 atoms, 36 k-points, bands at 100 k-points): 13 s on 16 vCPUs (AMD EPYC).", "Our DFT code, r²SCAN single point with band energies, 4 runs (8 atoms): from 8 s (36 k-points, bands at 10 k-points) to 24 s (80 k-points, bands at 4 k-points) on 4 vCPUs (AMD EPYC), summing to 51 s.", "Our DFT code, HSE06 single point with band energies (8 atoms, 36 k-points, bands at 1 k-point): 64 s on 16 vCPUs (AMD EPYC).", "Our DFT code, r²SCAN DFPT Γ-point phonons, permittivity and Born charges with their ground state (8 atoms, 72 k-points, further k-points of its own for the field's response): 1.8 min on 16 vCPUs (AMD EPYC).", "pydefect, finite-size charge corrections, 13 runs: 1 to 3 s each on 4 vCPUs (AMD EPYC), summing to 27 s.", "Its runs, timed or not, include those on the perfect crystal, and the semilocal search for the defect's structures."]}}